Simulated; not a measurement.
{"formula": "NaAuUTe3", "space_group": "Cmcm", "property": "magnetic ground state among collinear orders", "method": {"name": "r²SCAN+rVV10", "program": "dft", "known_error": "On compounds of Ce, Yb and the actinides in our tests, it told rightly whether a magnet has a net moment or is an antiferromagnet in 29 of 41, and gave moments to 30 of 43 that have no magnetic order. Its competing phases and elements may have used any of our builds. Put on one zero, their energies agreed within 0.13 meV per atom in nine of ten, but about one magnetic run in fifty ended in another state."}, "notes": ["The moments are spins alone, and a site's is that within a sphere whose radius is about 0.4 of its atom's shortest bond.", "A label such as Te1 counts that element's sites, in the structure's order.", "The values with spin–orbit coupling rest on a further run, with no atom moved and the spins started along c. All the others leave it out. A small change in an actinide's spin doesn't show that the coupling matters little.", "A partly filled 5f shell has several states in r²SCAN, and a calculation can end in one that is up to 0.1 eV per atom above the lowest, with another gap and another ranking of the magnetic orders.", "The moments on uranium are the spins alone, without the orbital moment, which opposes the spin and is usually as large or larger. The real moments on uranium, and their order, may be quite different, or they may vanish.", "Without spin–orbit coupling, a narrow gap in r²SCAN+rVV10 of a compound of Sb, Te, Hg or Tl can be too wide as well as too narrow."], "caution": "Some of these results are doubtful; see the notes after them.", "values": {"magnetic_order": "antiferromagnetic", "kind_of_order_is_decided_in_this_method": true, "net_moment_μB_per_formula_unit": 0.0, "site_moments_μB": {"U": [2.22, -2.22], "Te1": [0.06, -0.06]}, "with_spin_orbit": {"sizes_of_spin_moments_μB": {"U": 2.07}}, "without_it_on_the_same_k_points": {"sizes_of_spin_moments_μB": {"U": 2.22}}, "list_of_orders": [{"order": "the ground state's order (spins opposed in all of the U–U pairs at 4.27 Å, none at 5.60 Å and half at 7.74 Å)", "energy_meV_per_magnetic_atom": -12.1}, {"order": "spins opposed in all of the U–U pairs at 4.27 Å, half at 5.60 Å and half at 7.74 Å", "energy_meV_per_magnetic_atom": -9.2}, {"order": "spins opposed in none of the U–U pairs at 4.27 Å, half at 5.60 Å and all at 7.74 Å", "energy_meV_per_magnetic_atom": -3.0}, {"order": "spins opposed in all of the U–U pairs at 4.27 Å, all at 5.60 Å and half at 7.74 Å", "energy_meV_per_magnetic_atom": -3.0}, {"order": "parallel spins", "energy_meV_per_magnetic_atom": 0}]}, "structure": {"cell": {"a": 4.283, "b": 14.79, "c": 11.272}, "sites": [["Na", "4c", 0, 0.2275, 0.25], ["Au", "4c", 0, 0.5296, 0.25], ["U", "4a", 0, 0, 0], ["Te", "4c", 0, 0.91, 0.25], ["Te", "8f", 0, 0.3565, 0.5593]], "relaxed_in": "r²SCAN+rVV10", "starting_structure": "a calculated one from the Open Quantum Materials Database"}, "ground_state": {"method": "r²SCAN+rVV10", "program": "dft", "energy_above_hull_meV_per_atom": 8}, "notes_on_the_results": {"notes": ["By their coarse meshes of k-points, the list's energies can be several meV off.", "Spins are opposed in all of the U–U pairs at 4.28 Å and in none at 5.64 Å. The spins form alternating (110) layers, 4.1 Å apart.", "This is the lowest state found from ten collinear starts. The list's distances and energies, per U, are from rougher runs with fewer k-points, on the structure relaxed from parallel spins. With the two compared states relaxed and with the full k-points, this state lies 15.3 meV per U below parallel spins. The list leaves out further states, from −0.8 up. In the list, the state at 0 is a metal.", "The ground state's band edges weren't searched for again with spin–orbit coupling, so its gap with that may be too wide."]}}